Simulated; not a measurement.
{"series": "Ga through sheets with one chalcogen vacancy in the upper face", "what_changes": "the sheet", "about": "These values are gathered from the members' own records, and the series may have further members that aren't given here. A pair of members is compared in the methods that have both. The methods disagree on it if two put it in opposite orders, each by more than any stated margin, and it's otherwise too close to tell if one is within that margin. Signs are counted likewise. A percentage is null where the mean size is within the margin. Agreement between methods doesn't show that they're right.", "quantities": [{"quantity": "the barrier for one neutral atom to pass through, from where it lands on the upper face (0 where it falls into the opening; a low one can hide a deep trap, as it leaves out the energy to get away), in eV", "methods_and_checks": ["Plane-wave PAW DFT in our DFT code, on a neutral, free-standing sheet. r²SCAN+rVV10 (in TaS₂ and NbS₂, rev-vdW-DF2) relaxed the minima and paths, which the learned potential PET-MAD-S 1.6 proposed, and the other functionals are single points at its structures. The barriers are unchecked, as we found no measured one for a metal's passage through a known opening. Against related measurements, mostly on supported sheets or bulk crystals, r²SCAN+rVV10 missed two of our marks. Taking a top under the free atom's energy plus 0.3 eV as passable, it gave 4 of 5 reported outcomes (3 of them inferred with DFT's help), but not the only one that was blocked, Au at bilayer silica. For K on graphene it gave a binding 46% (0.46 eV) stronger, and a height just over 7% lower, than those on graphite, against marks of 25% and 7%. It met our marks on 6 bond lengths in graphene's holes (1.2% off on average; 4 are EXAFS fits of N-doped carbon powders) and on adatoms' sites and magnetism (5 of 6 right, but not Co's site). The search can miss a lower path or minimum. A second one, with other random starts and twice the effort, moved 5 of 58 random cases' barriers by over 0.1 eV: one down by 0.4 eV (53%), and four up by 8 to 14%. Another learned potential led DFT to a barrier over 0.1 eV lower in 2 of 27 (by 4 to 5%), and to such a deeper minimum in 1 of 28 (by 7% of its binding). Cells about twice as large moved 10 barriers by 0.05 eV on average (1.5% of their mean, but 45% of the smallest), and their binding energies by up to 7%, though the cases that depend most on the k-mesh weren't among them. In 4 cases VASP, on the same structures, differed by up to 0.02 eV in the barrier (at most 8%) and up to 0.13 eV in the binding energy (29% of that one)."], "members": [{"member": "monolayer 1H-MoSe₂", "note": "In r²SCAN+rVV10 the cell's moment is 3 μB at the upper landing and 1 at the top, so the barrier assumes that the spin changes freely on the way.", "r²SCAN+rVV10": 3.73, "HSE06+rVV10": 3.8, "rev-vdW-DF2": 3.64, "RPBE": 3.7}, {"member": "monolayer 1H-MoS₂", "r²SCAN+rVV10": 4.92, "HSE06+rVV10": 4.91, "rev-vdW-DF2": 5.17, "RPBE": 5.28}, {"member": "monolayer 1H-MoTe₂", "r²SCAN+rVV10": 3.46, "HSE06+rVV10": 3.7, "rev-vdW-DF2": 3.43, "RPBE": 3.28}, {"member": "monolayer 1H-NbS₂", "rev-vdW-DF2": 3.12, "r²SCAN+rVV10": 2.96, "RPBE": 3.11}, {"member": "monolayer 1H-TaS₂", "rev-vdW-DF2": 3.35, "r²SCAN+rVV10": 3.3, "RPBE": 3.54}, {"member": "monolayer 1H-WSe₂", "note": "In r²SCAN+rVV10 the cell's moment is 3 μB at the upper landing and 1 at the top, so the barrier assumes that the spin changes freely on the way.", "r²SCAN+rVV10": 4.05, "HSE06+rVV10": 4.24, "rev-vdW-DF2": 3.92, "RPBE": 4.0}, {"member": "monolayer 1H-WS₂", "r²SCAN+rVV10": 5.59, "HSE06+rVV10": 5.75, "rev-vdW-DF2": 5.86, "RPBE": 6.0}, {"member": "monolayer 1T-HfSe₂", "note": "In r²SCAN+rVV10 the cell's moment is 3 μB at the upper landing and 1 at the top, so the barrier assumes that the spin changes freely on the way.", "r²SCAN+rVV10": 2.1, "HSE06+rVV10": 2.03, "rev-vdW-DF2": 2.14, "RPBE": 2.09}, {"member": "monolayer 1T-HfS₂", "r²SCAN+rVV10": 2.59, "HSE06+rVV10": 2.65, "rev-vdW-DF2": 2.68, "RPBE": 2.67}, {"member": "monolayer 1T-PtSe₂", "note": "On the way from below the atom meets a trap, out of which it has to climb about 0.8 eV in r²SCAN+rVV10, more than the barrier from that side. In r²SCAN+rVV10 the opening holds the atom 2.1 eV more tightly than the perfect sheet does, so getting away costs more than passing. The finer k-mesh moved r²SCAN+rVV10's binding energy from 3.48 to 3.83 eV, so it probably depends on the cell's size too. The finer k-mesh moved r²SCAN+rVV10's barrier from 1.39 to 1.85 eV, so it probably depends on the cell's size too.", "r²SCAN+rVV10": 1.85, "HSE06+rVV10": 2.0, "rev-vdW-DF2": 1.53, "RPBE": 1.33}, {"member": "monolayer 1T-PtS₂", "note": "From above the atom can stop at a height of 2.2 Å, but a way that never rises more than 0.1 eV above that leads on to a minimum that is 0.31 eV lower, in r²SCAN+rVV10 on the coarser k-mesh. So that minimum is taken as the landing. On the way from below the atom meets a trap, out of which it has to climb about 1.7 eV in r²SCAN+rVV10, more than the barrier from that side. The finer k-mesh moved r²SCAN+rVV10's binding energy from 2.99 to 3.25 eV, so it probably depends on the cell's size too.", "r²SCAN+rVV10": 1.73, "HSE06+rVV10": 1.85, "rev-vdW-DF2": 1.66, "RPBE": 1.62}, {"member": "monolayer 1T-SnS₂", "note": "On the way from below the atom meets a trap, out of which it has to climb about 1.9 eV in r²SCAN+rVV10, more than the barrier from that side.", "r²SCAN+rVV10": 0.91, "HSE06+rVV10": 0.91, "rev-vdW-DF2": 1.21, "RPBE": 1.35}, {"member": "monolayer 1T-TiS₂", "r²SCAN+rVV10": 2.17, "HSE06+rVV10": 2.46, "rev-vdW-DF2": 2.35, "RPBE": 2.38}, {"member": "monolayer 1T-ZrS₂", "r²SCAN+rVV10": 2.2, "HSE06+rVV10": 2.22, "rev-vdW-DF2": 2.33, "RPBE": 2.28}, {"member": "monolayer GaS", "note": "The finer k-mesh moved r²SCAN+rVV10's binding energy from 1.82 to 2.13 eV, so it probably depends on the cell's size too.", "HSE06+rVV10": 2.53, "rev-vdW-DF2": 2.4, "RPBE": 2.45}, {"member": "monolayer GaSe", "note": "A trap lies on the path, out of which the atom has to climb about 2.6 eV in r²SCAN+rVV10, more than the barrier from above. The finer k-mesh moved r²SCAN+rVV10's binding energy from 2.32 to 2.67 eV, so it probably depends on the cell's size too. The finer k-mesh moved r²SCAN+rVV10's barrier from 2.15 to 2.40 eV, so it probably depends on the cell's size too.", "r²SCAN+rVV10": 2.4, "HSE06+rVV10": 2.4, "rev-vdW-DF2": 2.17, "RPBE": 2.24}, {"member": "monolayer InSe", "note": "A trap lies on the path, out of which the atom has to climb about 1.8 eV in r²SCAN+rVV10, more than the barrier from above.", "r²SCAN+rVV10": 1.58, "HSE06+rVV10": 1.6, "rev-vdW-DF2": 1.47, "RPBE": 1.55}]}, {"quantity": "the atom's binding energy in the deepest minimum that was found at the opening with the sheet's atoms in their places, from the free atom (positive where it binds), in eV", "methods_and_checks": ["Plane-wave PAW DFT in our DFT code, on a neutral, free-standing sheet. r²SCAN+rVV10 (in TaS₂ and NbS₂, rev-vdW-DF2) relaxed the minima and paths, which the learned potential PET-MAD-S 1.6 proposed, and the other functionals are single points at its structures. The barriers are unchecked, as we found no measured one for a metal's passage through a known opening. Against related measurements, mostly on supported sheets or bulk crystals, r²SCAN+rVV10 missed two of our marks. Taking a top under the free atom's energy plus 0.3 eV as passable, it gave 4 of 5 reported outcomes (3 of them inferred with DFT's help), but not the only one that was blocked, Au at bilayer silica. For K on graphene it gave a binding 46% (0.46 eV) stronger, and a height just over 7% lower, than those on graphite, against marks of 25% and 7%. It met our marks on 6 bond lengths in graphene's holes (1.2% off on average; 4 are EXAFS fits of N-doped carbon powders) and on adatoms' sites and magnetism (5 of 6 right, but not Co's site). The search can miss a lower path or minimum. A second one, with other random starts and twice the effort, moved 5 of 58 random cases' barriers by over 0.1 eV: one down by 0.4 eV (53%), and four up by 8 to 14%. Another learned potential led DFT to a barrier over 0.1 eV lower in 2 of 27 (by 4 to 5%), and to such a deeper minimum in 1 of 28 (by 7% of its binding). Cells about twice as large moved 10 barriers by 0.05 eV on average (1.5% of their mean, but 45% of the smallest), and their binding energies by up to 7%, though the cases that depend most on the k-mesh weren't among them. In 4 cases VASP, on the same structures, differed by up to 0.02 eV in the barrier (at most 8%) and up to 0.13 eV in the binding energy (29% of that one)."], "members": [{"member": "monolayer 1H-MoSe₂", "r²SCAN+rVV10": 2.72, "HSE06+rVV10": 3.04, "rev-vdW-DF2": 2.25, "RPBE": 1.66}, {"member": "monolayer 1H-MoS₂", "r²SCAN+rVV10": 2.55, "HSE06+rVV10": 2.78, "rev-vdW-DF2": 2.44, "RPBE": 1.84}, {"member": "monolayer 1H-MoTe₂", "r²SCAN+rVV10": 3.56, "HSE06+rVV10": 3.91, "rev-vdW-DF2": 3.15}, {"member": "monolayer 1H-NbS₂", "note": "In rev-vdW-DF2 a minimum away from the opening lies 0.13 eV deeper.", "rev-vdW-DF2": 3.03, "r²SCAN+rVV10": 3.08, "RPBE": 2.53}, {"member": "monolayer 1H-TaS₂", "note": "In rev-vdW-DF2 a minimum away from the opening lies 0.19 eV deeper.", "rev-vdW-DF2": 2.78, "r²SCAN+rVV10": 2.8, "RPBE": 2.27}, {"member": "monolayer 1H-WSe₂", "r²SCAN+rVV10": 2.35, "HSE06+rVV10": 2.55, "rev-vdW-DF2": 1.87, "RPBE": 1.27}, {"member": "monolayer 1H-WS₂", "r²SCAN+rVV10": 2.28, "HSE06+rVV10": 2.45, "rev-vdW-DF2": 2.19, "RPBE": 1.59}, {"member": "monolayer 1T-HfSe₂", "r²SCAN+rVV10": 2.29, "HSE06+rVV10": 2.32, "rev-vdW-DF2": 2.14, "RPBE": 1.67}, {"member": "monolayer 1T-HfS₂", "r²SCAN+rVV10": 2.43, "HSE06+rVV10": 2.52, "rev-vdW-DF2": 2.32, "RPBE": 1.83}, {"member": "monolayer 1T-PtSe₂", "note": "The finer k-mesh moved r²SCAN+rVV10's binding energy from 3.48 to 3.83 eV, so it probably depends on the cell's size too. The finer k-mesh moved r²SCAN+rVV10's barrier from 1.39 to 1.85 eV, so it probably depends on the cell's size too.", "r²SCAN+rVV10": 3.83, "HSE06+rVV10": 3.92, "rev-vdW-DF2": 3.24, "RPBE": 2.5}, {"member": "monolayer 1T-PtS₂", "note": "In r²SCAN+rVV10 a minimum with an atom of the sheet out of its place lies 0.24 eV deeper. The finer k-mesh moved r²SCAN+rVV10's binding energy from 2.99 to 3.25 eV, so it probably depends on the cell's size too.", "r²SCAN+rVV10": 3.25, "HSE06+rVV10": 3.37, "rev-vdW-DF2": 2.7, "RPBE": 1.94}, {"member": "monolayer 1T-SnS₂", "note": "In r²SCAN+rVV10 a minimum with an atom of the sheet out of its place lies 0.71 eV deeper.", "r²SCAN+rVV10": 2.66, "HSE06+rVV10": 2.65, "rev-vdW-DF2": 2.71, "RPBE": 2.18}, {"member": "monolayer 1T-TiS₂", "r²SCAN+rVV10": 2.99, "HSE06+rVV10": 3.05, "rev-vdW-DF2": 2.87, "RPBE": 2.43}, {"member": "monolayer 1T-ZrS₂", "note": "In r²SCAN+rVV10 a minimum away from the opening lies 0.1 eV deeper.", "r²SCAN+rVV10": 2.41, "HSE06+rVV10": 2.41, "rev-vdW-DF2": 2.33, "RPBE": 1.79}, {"member": "monolayer GaS", "note": "The finer k-mesh moved r²SCAN+rVV10's binding energy from 1.82 to 2.13 eV, so it probably depends on the cell's size too.", "r²SCAN+rVV10": 2.13, "HSE06+rVV10": 2.02, "rev-vdW-DF2": 1.45, "RPBE": 0.77}, {"member": "monolayer GaSe", "note": "The finer k-mesh moved r²SCAN+rVV10's binding energy from 2.32 to 2.67 eV, so it probably depends on the cell's size too. The finer k-mesh moved r²SCAN+rVV10's barrier from 2.15 to 2.40 eV, so it probably depends on the cell's size too.", "r²SCAN+rVV10": 2.67, "HSE06+rVV10": 2.56, "rev-vdW-DF2": 1.94, "RPBE": 1.31}, {"member": "monolayer InSe", "note": "In r²SCAN+rVV10 a minimum with an atom of the sheet out of its place lies 0.07 eV deeper.", "r²SCAN+rVV10": 2.23, "HSE06+rVV10": 2.27, "rev-vdW-DF2": 1.7, "RPBE": 1.05}]}]}